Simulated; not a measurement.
{"formula": "P", "space_group": "P-3m1", "property": "effective masses", "method": {"name": "r²SCAN+rVV10 without spin–orbit coupling or phonons, as the bare bands' conductivity masses, averaged over each edge's carriers at 300 K", "program": "The DFT code and BoltzTraP2 26.3.1"}, "notes": ["A carrier's mass is the harmonic mean over directions.", "The distance to the next band is the least at one k-point, among the states within 0.1 eV of the edge.", "Coordinates of k are in the reciprocal axes of the conventional cell."], "caution": "Some of these results are doubtful; see the notes after them.", "values": {"electron_mass_mₑ": 0.29, "electron_masses_by_direction_mₑ": {"in the ab plane": 0.22, "along c": 0.67}, "electron_density_of_states_mass_mₑ": 1.3, "effective_density_of_conduction_states_at_300_K_per_cm3": 3.6e+19, "conduction_bottom_at": "near k = (0, 0.38, 0.1)", "distance_to_the_next_conduction_band_eV": 1.77, "hole_mass_mₑ": 0.55, "hole_masses_by_direction_mₑ": {"in the ab plane": 4.2, "along c": 0.2}, "hole_density_of_states_mass_mₑ": 2.1, "effective_density_of_valence_states_at_300_K_per_cm3": 7.7e+19, "valence_top_at": "A", "distance_to_the_next_valence_band_eV": 1.48}, "measured": ["Measured on P (black phosphorus, Cmce): electron mass 0.33 m_e (single crystal, cyclotron mass, field perpendicular to ac plane, 10.4 meV, cyclotron resonance).", "Measured on P (black phosphorus, Cmce): electron mass 0.12 m_e (single crystal, cyclotron mass, field perpendicular to bc plane, 10.4 meV, cyclotron resonance).", "Measured on P (orthorhombic black phosphorus, Cmce): electron mass 0.047 m_e (single crystal, along c, time-resolved ARPES).", "Measured on P (black phosphorus, Cmce): electron mass 0.291 m_e (single crystal, cyclotron mass, field perpendicular to ac plane, 1.3-3.2 meV, cyclotron resonance).", "Measured on P (black phosphorus, Cmce): electron mass 0.362 m_e (single crystal, cyclotron mass, field perpendicular to ab plane, 1.3-3.2 meV, cyclotron resonance).", "Measured on P (black phosphorus, Cmce): hole mass 0.238 m_e (single crystal, cyclotron mass, field perpendicular to ac plane, 10.4 meV, cyclotron resonance).", "Measured on P (black phosphorus, orthorhombic, Cmce): hole mass 0.238 m_e (single crystal, cyclotron mass in the a-c plane, field along b).", "Measured on P (orthorhombic black phosphorus, Cmce): hole mass -0.076 m_e (along c, far-infrared cyclotron resonance).", "Measured on P (black phosphorus, Cmce): hole mass 0.166 m_e (single crystal, cyclotron mass, field perpendicular to bc plane, 10.4 meV, cyclotron resonance).", "Measured on P (orthorhombic black phosphorus, Cmce): hole mass 0.065 m_e (along c, 300 K, ARPES).", "Measured on P (black, Cmce): hole mass 0.17 m_e (principal component 1)."], "structure": {"cell": {"a": 3.27, "c": 4.658}, "sites": [["P", "2d", "1/3", "2/3", 0.1317]], "relaxed_in": "r²SCAN+rVV10", "starting_structure": "a calculated one from the Alexandria database"}, "ground_state": {"method": "r²SCAN+rVV10", "program": "dft", "energy_above_hull_meV_per_atom": 53, "magnetic_order": "none"}, "notes_on_the_results": {"notes": ["The gap of these bands, 0.32 eV, is well under HSE06's with spin–orbit coupling, 0.81, so a light band's mass is probably too light.", "The remaining notes are on the crystal's structure and ground state.", "The crystal lies 53 meV per atom above another structure of this formula, in space group P2/c.", "In r²SCAN+rVV10, a gap as narrow as this crystal's is often half the real one, or less."], "on_the_method": {"known_error": "These bands' gap is far from HSE06's, which our tests don't cover, and a light band's mass can then be off by a factor of two or more."}}, "run_times": {"this_property": ["r²SCAN+rVV10 single point with band energies, 6 runs (2 atoms, 700 k-points): from 5 s (bands at 1 k-point) to 7 s (bands at 320 k-points) on 4 vCPUs (AMD EPYC), summing to 39 s.", "BoltzTraP2, band interpolation and Boltzmann transport (2 atoms, 2 bands, 648 irreducible k-points): 18 s on 4 vCPUs (Intel Xeon).", "Together these used 3.8 vCPU-minutes."]}}